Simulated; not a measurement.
{"formula": "Pd4Pt4Au", "space_group": "I4/mmm", "property": "optical response and colour of a metal", "method": {"name": "r²SCAN", "program": "dft", "known_error": "In our tests on 21 metals, its reflectance near 633 nm missed the measured one by 4 percentage points in the median, but by 19 to 28 in copper, TiN and AuAl₂, and in an earlier test by 38 in VN."}, "notes": ["The spectrum is that of independent particles, without local fields or spin–orbit coupling. The free electrons' damping isn't calculated, but taken as 0.1 eV. The transitions between bands are smeared by 0.1 eV, and their lifetimes, which would smooth peaks and dips, are left out.", "A reflectance is a flat surface's at normal incidence, and the colour is that of its mirror reflection in daylight. They and ε are means over polarisations. The film is free-standing and has that mean ε, and the sunlight is AM1.5G. The sphere is far smaller than the wavelength, and a value for a range is a mean over photon energy.", "These are the figures of the magnetic order that is given, and can change much with that order. The plasma energy and colour can be far off if the moments are false.", "The lowest plasmon is taken as the first energy at which ε₁ rises through zero with an ε₂ under 2, or under 5 if that zero is sharp."], "caution": "The crystal's structure or ground state is in some doubt; see the notes after the results.", "values": {"unscreened_plasma_energy_of_free_electrons_eV": 6.2, "least_unscreened_plasma_energy_over_polarisations_eV": 6.07, "polarisation_of_plasmon_and_onset": "none, as they are those of the mean ε", "lowest_plasmon_eV": null, "interband_onset_eV": null, "reflectance_percent": {"450 nm": 66, "550 nm": 70, "633 nm": 74, "650 nm": 74}, "permittivity_at_633_nm": {"ε1": -18, "ε2": 20}, "interband_ε2": {"0.5 eV": 108, "0.75 eV": 62, "1 eV": 46, "1.25 eV": 36, "1.5 eV": 28, "2 eV": 19, "3 eV": 11, "5 eV": 4.5}, "plasmonic_quality_−ε1/ε2_at_633_nm": 0.9, "colour_CIELAB": {"L*": 87, "a*": 1, "b*": 4, "C*": 4}, "sunlight_absorbed_by_an_opaque_piece_percent": 24, "daylight_through_a_10_nm_film_percent": 21, "width_of_hyperbolic_range_eV": 0.0, "absorption_of_a_small_sphere_in_water_um2_per_um3": {"400 to 700 nm": 14, "700 to 1350 nm": 2.6}, "mean_interband_ε2_from_800_to_2500_nm": 51}, "structure": {"cell": {"a": 8.351, "c": 3.966}, "sites": [["Pd", "8i", 0.3344, 0, 0], ["Pt", "8h", 0.3309, 0.3309, 0], ["Au", "2a", 0, 0, 0]], "relaxed_in": "r²SCAN", "starting_structure": "a calculated one from the Alexandria database"}, "ground_state": {"method": "r²SCAN", "program": "dft", "energy_above_hull_meV_per_atom": 57, "magnetic_order": "ferromagnetic", "kind_of_order_is_decided_in_this_method": false}, "notes_on_the_results": {"notes": ["The free electrons' plasma energy is 6.20 eV (6.3 across c and 6.1 along c). The mean ε₁ first rises through zero at 6.85 eV, but with an ε₂ of 3.3 that is too damped to count as a plasmon. With such a loss a zero counts only if its width is under a fifth of its energy, and this one's width is 6.05 eV. The mean ε has no plasmon up to 24 eV.", "The mean ε₂ of the transitions between bands is already over 1 at 0.3 eV, the lowest energy that is looked at, so no onset is given.", "The absorption of a small sphere of it in water has no strong, clear peak between 0.5 and 5 eV, but rises to 112 μm² per μm³ by 5 eV. The sphere's plasmon needs ε₁ near −3.5 and a small ε₂.", "From 6.80 eV to 6.93 eV, ε₁ is negative for one polarisation and positive for another. But to count as hyperbolic it has to be larger in size than ε₂ in both, and no such range is 0.05 eV wide. Within that stretch it comes nearest at 6.87 eV, where ε is 0.07 + 3.3i across c and −0.09 + 3.4i along c.", "The remaining notes are on the crystal's structure and ground state.", "The magnetic order is undecided, since the lowest states are too close to rank with confidence. DFT often gives a metal weak moments that the real one lacks, so this one's may not be real.", "The moments vanish in a run with spin–orbit coupling, so the magnetic order that is given may exist only without it."]}, "run_times": {"this_property": ["r²SCAN single point with independent-particle optics (9 atoms, 648 k-points, 169 bands, k·p interpolation between the k-points, spin-polarised): 4.0 min on 4 vCPUs (AMD EPYC)."]}}